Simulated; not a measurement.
{"series": "N2* → 2 N* on CoSi(100)", "what_changes": "the layer that covers the face", "about": "These values are gathered from the members' own records, and the series may have further members that aren't given here. A pair of members is compared in the methods that have both. The methods disagree on it if two put it in opposite orders, each by more than any stated margin, and it's otherwise too close to tell if one is within that margin. Signs are counted likewise. A percentage is null where the mean size is within the margin. Agreement between methods doesn't show that they're right.", "quantities": [{"quantity": "the top above the free molecule, in eV", "methods_and_checks": ["Plane-wave PAW DFT. rev-vdW-DF2 made the structures and vibrations, from starts that learned potentials proposed, and r²SCAN+rVV10, optB88-vdW and RPBE are single points on those structures. optB88-vdW is close kin to rev-vdW-DF2, so their agreement shows little. RPBE has no dispersion, so it binds large fragments too weakly, to the slab and to each other. A star marks what is adsorbed. Energies are electronic, with no zero-point energy unless they say so. PET-MAD ran with D3 dispersion. A covered cell keeps its whole layer, and no barrier to getting through that is counted. Against 15 barriers of small molecules on Ru, Rh, Ir and NiAl, derived from measurements (three are those of functionals that match molecular beams, one of them RPBE), the mean absolute error was 0.41 eV (46% of the mean size) in rev-vdW-DF2, 0.50 (55%) in r²SCAN+rVV10, 0.35 (39%) in optB88-vdW and 0.16 (18%) in RPBE. On average rev-vdW-DF2 put the 7 from the gas 0.56 eV (77%) too low, the 5 splittings on the surface 0.29 eV (31%) too low and the 3 recombinations 0.28 eV (22%) too high. In rev-vdW-DF2, 29 differences between them of over 0.2 eV (0.87 on average) were 58% off, and 86% had the right sign. So rev-vdW-DF2 missed our pass mark (0.2 eV and 25%, with differences under 50% off and 85% right in sign). RPBE met it. Trends between faces are barely tested. No measured case had a halogen, a precursor or a large ligand, or was on Mo or a silicide. That check is of clean faces. Among spectators only two values were checked, water's binding among O on Ru and CO's barrier to burning among O on Rh (with 0.44 of a layer, against the measured 0.5), and the mean absolute error was 0.18 eV (20% of the mean size) in rev-vdW-DF2, 0.33 (37%) in r²SCAN+rVV10, 0.18 (21%) in optB88-vdW and 0.27 (30%) in RPBE. These are too few for a pass."], "members": [{"member": "none", "rev-vdW-DF2": 1.6, "r²SCAN+rVV10": 1.54, "optB88-vdW": 1.62, "RPBE": 2.42}, {"member": "Si*, 18 in the cell, or 15.4 a nm²", "note": "Its own record lists doubts.", "rev-vdW-DF2": 0.63, "r²SCAN+rVV10": 0.61, "optB88-vdW": 0.6, "RPBE": 1.62}], "agreement": {"margin": 0.05, "all methods but RPBE": {"on_each_member's_sign": {"agree": 2, "disagree": 0}, "on_each_pair's_order": {"agree": 1, "disagree": 0}}, "all methods": {"on_each_member's_sign": {"agree": 2, "disagree": 0}, "on_each_pair's_order": {"agree": 1, "disagree": 0}}, "r²SCAN+rVV10 against rev-vdW-DF2": {"on_each_member's_sign": {"agree": 2, "disagree": 0}, "on_each_pair's_order": {"agree": 1, "disagree": 0}, "mean_difference": -0.04, "mean_absolute_difference_as_percent_of_the_mean_size": 3.6, "mean_absolute_difference_in_changes_between_members_as_percent_of_their_mean_size": 4.1}, "optB88-vdW against rev-vdW-DF2": {"on_each_member's_sign": {"agree": 2, "disagree": 0}, "on_each_pair's_order": {"agree": 1, "disagree": 0}, "mean_difference": -0.005, "mean_absolute_difference_as_percent_of_the_mean_size": 2.2, "mean_absolute_difference_in_changes_between_members_as_percent_of_their_mean_size": 5.2}, "RPBE against rev-vdW-DF2": {"on_each_member's_sign": {"agree": 2, "disagree": 0}, "on_each_pair's_order": {"agree": 1, "disagree": 0}, "mean_difference": 0.905, "mean_absolute_difference_as_percent_of_the_mean_size": 81.2, "mean_absolute_difference_in_changes_between_members_as_percent_of_their_mean_size": 17.5}}}]}